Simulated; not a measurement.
{"material": "Fm-3m ThP(100) on Im-3m Nb(100)", "family": "joints between two conductors", "design": {"substrate": "Nb", "film": "ThP", "fit": 1}, "method": "One abrupt interface between two stoichiometric slabs in vacuum, at 0 K, with the film strained to the substrate. Indices are on the axes of each space group's standard setting. Each crystal was relaxed beforehand in r²SCAN+rVV10 in VASP. The learned potential PET-MAD ranked its faces and endings, and with D3 chose the arrangement, and but for magnetic metals and some other magnets set the film's thinning and inner displacements and each slab's far face, which DFT holds as they are. r²SCAN+rVV10 in our DFT code (PAW, 480 eV, dipole correction) relaxed up to 6 Å on each side of the interface, and the same atoms of each slab alone, for up to three pairs of endings. The values are those of the pair with the highest work of separation less the cost of its two cuts, which is the potential's less what the bare slabs gain in DFT.", "check_against_measurements": {"summary": "The works were compared with published values for 30 pairs. The 6 pairs of solid elements, whose values rest on estimated surface energies, were 0.27 J/m² off (root mean square), but the 24 of a metal on a carbide, nitride or boride, mostly measured as liquid drops and then raised by 28% (the median by which the solid metals' calculated surface energies exceed their liquids' measured surface tensions), were 1.3 J/m² too high on average, and their differences hardly beat predicting none (1.15 against 1.26 J/m²). The work functions of 41 faces, nearly all of elements, were 0.31 eV off, and 0.11 eV too low on average. Works between other compounds, and the distance, are unchecked. About a fifth of the library was added after this comparison: most of its magnets, ordered alloys and semimetals, every crystal of over 24 atoms, and those with Pr, Nd or a noble gas.", "properties": {"work of separation": {"bar": "missed, with an error in a change of 1.18 J/m², against a bar of 0.45 and 1.44 for predicting no change", "least_change_taken_as_resolved": "1.45 J/m²"}, "contact potential": {"bar": "missed, with an error in a change of 0.41 eV, against a bar of 0.30 and 0.82 for predicting no change", "least_change_taken_as_resolved": "0.45 eV"}}}, "warnings": ["Nothing tests how far the two crystals would react in time, or whether this interface could be grown. Other faces, endings or oxygen contents can give very different values."], "substrate": {"formula": "Nb", "space_group": "Im-3m", "lattice_lengths_A": [3.294, 3.294, 3.294], "face": "(100)", "cells_in_the_ending": 1, "outer_planes_before_relaxing": "Nb, Nb at 1.6 Å", "bare_work_function_eV": 3.65}, "film": {"formula": "ThP", "space_group": "Fm-3m", "lattice_lengths_A": [5.854, 5.854, 5.854], "face": "(100)", "cells_in_the_ending": 1, "outer_planes_before_relaxing": "ThP, ThP at 2.9 Å", "on_the_relaxed_bare_face": "each element's outermost atom lies at a depth of 0.0 Å for P and 0.2 Å for Th", "note": "The lattice lengths are the unstrained crystal's, and the bare levels the strained film's.", "bare_work_function_eV": 2.86}, "fit": "5 cells of ThP(100) on 8 of Nb(100), with [031] along [01-1], in 86.8 Å² and 96 atoms; the film is strained by +0.7% and +0.7% in the plane and +0.1% along its normal", "values": {"work_of_separation_J_per_m2": 2.6, "shortest_distance_across_A": 2.55, "contact_potential_eV": -0.79}, "standard_errors": {}, "definitions": {"work_of_separation_J_per_m2": "The energy to part the interface into two relaxed slabs, with the film still strained.", "shortest_distance_across_A": "The shortest distance between an atom of the substrate and one of the film.", "contact_potential_eV": "The film's work function less the substrate's, on the bare faces that join."}, "search": ["the learned potential PET-MAD, with D3's dispersion, relaxed 32 placings, and has a work of separation of 2.83 J/m² for this one", "ThP ends, before relaxing and in one cell of its face, in ThP, ThP at 2.9 Å"], "other_endings": [], "bonding": "shortest distance across 2.55 Å (P–Nb, the film's atom first); contacts within 1.17 times their covalent radii and 0.7 Å of both atoms' shortest: P–Nb 13.8 per nm² at 2.55–3.17 Å, Th–Nb 5.8 per nm² at 2.91–3.95 Å", "structure": {"cell_A": [[6.588, 6.588, 0.0], [-6.588, 6.588, 0.0], [0.0, 0.0, 34.56]], "symbols": "Nb Nb Nb Nb Nb Nb Nb Nb Nb Nb Nb Nb Nb Nb Nb Nb Nb Nb Nb Nb Nb Nb Nb Nb Nb Nb Nb Nb Nb Nb Nb Nb Nb Nb Nb Nb Nb Nb Nb Nb Nb Nb Nb Nb Nb Nb Nb Nb Nb Nb Nb Nb Nb Nb Nb Nb Th P Th P Th P Th P Th P Th P Th P Th P Th P Th P Th P Th P Th P Th P Th P Th P Th P Th P Th P Th P", "substrate_atoms": 56, "positions_from_the_learned_potential_A": [[-0.0, 3.29, 6.88], [-1.65, 4.94, 8.34], [-3.29, 3.29, 10.0], [-1.65, 4.94, 11.67], [-3.24, 3.26, 13.32], [-1.64, 4.95, 14.97], [-2.91, 3.04, 16.61], [-0.0, 6.58, 6.88], [-1.65, 8.23, 8.34], [-3.29, 6.59, 10.0], [-1.65, 8.24, 11.67], [-3.33, 6.54, 13.31], [-1.76, 8.2, 14.93], [-3.55, 6.23, 16.61], [-3.3, 6.58, 6.88], [-4.94, 8.23, 8.34], [0.0, 0.0, 10.0], [1.65, 1.65, 11.67], [-0.0, 0.01, 13.29], [-4.93, 8.24, 14.96], [-6.47, 6.54, 16.52], [-3.3, 9.88, 6.88], [1.65, 4.94, 8.34], [0.0, 3.29, 10.0], [1.65, 4.94, 11.67], [0.04, 3.35, 13.32], [1.62, 5.08, 14.94], [0.29, 3.69, 16.61], [3.29, 6.58, 6.88], [1.65, 8.23, 8.34], [0.0, 6.59, 10.0], [1.65, 8.24, 11.67], [-0.05, 6.62, 13.31], [1.66, 8.24, 14.95], [-0.37, 6.87, 16.61], [3.29, 9.88, 6.88], [1.65, 11.53, 8.34], [0.0, 9.88, 10.0], [1.65, 11.53, 11.67], [0.01, 9.89, 13.29], [1.7, 11.41, 14.94], [-0.03, 9.79, 16.52], [-0.0, 9.88, 6.88], [-1.65, 11.53, 8.34], [3.29, 3.29, 10.0], [4.94, 4.94, 11.67], [-3.29, 9.88, 13.29], [-1.64, 11.53, 14.96], [3.22, 3.35, 16.53], [-0.0, 13.17, 6.88], [4.94, 8.23, 8.34], [3.29, 6.59, 10.0], [-1.65, 1.65, 11.67], [3.29, 6.59, 13.29], [-1.51, 1.69, 14.94], [3.37, 6.71, 16.52], [-5.58, 6.26, 27.47], [-0.31, 2.31, 27.68], [-0.31, 2.32, 24.7], [-5.58, 6.27, 24.71], [-5.58, 6.28, 21.79], [-0.32, 2.32, 21.82], [-0.43, 2.2, 18.98], [-5.48, 6.35, 18.84], [-1.63, 4.94, 27.47], [-2.94, 7.58, 27.68], [-2.95, 7.59, 24.7], [-1.63, 4.95, 24.71], [-1.63, 4.95, 21.79], [-2.93, 7.58, 21.82], [-2.83, 7.68, 19.0], [-1.63, 4.95, 18.01], [-0.31, 8.9, 27.47], [-1.63, 11.53, 27.68], [-1.63, 11.54, 24.7], [-0.31, 8.9, 24.71], [-0.3, 8.9, 21.79], [-1.63, 11.54, 21.78], [-1.63, 11.54, 18.86], [-0.22, 8.8, 18.84], [3.64, 7.58, 27.47], [2.33, 10.21, 27.68], [2.32, 10.22, 24.7], [3.64, 7.58, 24.71], [3.64, 7.59, 21.79], [2.33, 10.23, 21.82], [2.22, 10.34, 18.99], [3.55, 7.68, 18.84], [2.33, 3.63, 27.47], [1.01, 6.26, 27.68], [1.01, 6.27, 24.7], [2.32, 3.63, 24.71], [2.32, 3.63, 21.79], [1.0, 6.25, 21.82], [1.11, 6.15, 18.99], [2.22, 3.54, 18.83]], "relaxed_positions_A": [[-0.0, 3.29, 6.88], [-1.65, 4.94, 8.34], [-3.29, 3.29, 10.0], [-1.65, 4.94, 11.67], [-3.28, 3.27, 13.27], [-1.64, 4.94, 14.87], [-2.87, 3.11, 16.54], [-0.0, 6.58, 6.88], [-1.65, 8.23, 8.34], [-3.29, 6.59, 10.0], [-1.65, 8.24, 11.67], [-3.32, 6.58, 13.27], [-1.78, 8.22, 14.94], [-3.48, 6.18, 16.54], [-3.3, 6.58, 6.88], [-4.94, 8.23, 8.34], [0.0, 0.0, 10.0], [1.65, 1.65, 11.67], [-0.0, 0.01, 13.3], [-4.94, 8.24, 14.98], [-6.42, 6.43, 16.57], [-3.3, 9.88, 6.88], [1.65, 4.94, 8.34], [0.0, 3.29, 10.0], [1.65, 4.94, 11.67], [0.03, 3.3, 13.27], [1.63, 5.08, 14.94], [0.2, 3.71, 16.54], [3.29, 6.58, 6.88], [1.65, 8.23, 8.34], [0.0, 6.59, 10.0], [1.65, 8.24, 11.67], [-0.01, 6.62, 13.27], [1.65, 8.24, 14.99], [-0.41, 6.79, 16.54], [3.29, 9.88, 6.88], [1.65, 11.53, 8.34], [0.0, 9.88, 10.0], [1.65, 11.53, 11.67], [0.01, 9.89, 13.3], [1.67, 11.4, 14.94], [-0.15, 9.73, 16.57], [-0.0, 9.88, 6.88], [-1.65, 11.53, 8.34], [3.29, 3.29, 10.0], [4.94, 4.94, 11.67], [-3.29, 9.88, 13.3], [-1.64, 11.53, 14.99], [3.15, 3.46, 16.57], [-0.0, 13.17, 6.88], [4.94, 8.23, 8.34], [3.29, 6.59, 10.0], [-1.65, 1.65, 11.67], [3.29, 6.59, 13.3], [-1.51, 1.67, 14.94], [3.46, 6.75, 16.57], [-5.58, 6.26, 27.53], [-0.31, 2.3, 27.74], [-0.32, 2.31, 24.75], [-5.59, 6.26, 24.76], [-5.59, 6.26, 21.84], [-0.32, 2.32, 21.84], [-0.4, 2.19, 18.94], [-5.51, 6.31, 18.95], [-1.63, 4.94, 27.53], [-2.95, 7.57, 27.74], [-2.95, 7.58, 24.75], [-1.64, 4.94, 24.76], [-1.63, 4.95, 21.85], [-2.95, 7.57, 21.84], [-2.87, 7.7, 18.95], [-1.64, 4.94, 18.12], [-0.31, 8.89, 27.53], [-1.63, 11.53, 27.74], [-1.63, 11.53, 24.75], [-0.32, 8.9, 24.76], [-0.32, 8.9, 21.84], [-1.63, 11.53, 21.86], [-1.64, 11.53, 18.94], [-0.27, 8.82, 18.95], [3.64, 7.57, 27.53], [2.32, 10.21, 27.74], [2.32, 10.22, 24.75], [3.64, 7.58, 24.76], [3.64, 7.58, 21.84], [2.33, 10.22, 21.84], [2.19, 10.29, 18.95], [3.58, 7.65, 18.95], [2.32, 3.62, 27.53], [1.0, 6.25, 27.74], [1.0, 6.26, 24.75], [2.32, 3.63, 24.76], [2.32, 3.63, 21.84], [0.99, 6.26, 21.84], [1.12, 6.18, 18.95], [2.24, 3.57, 18.95]], "largest_force_eV_per_A": 0.076}, "run_times": ["structure search with the learned potential PET-MAD and D3 (96 atoms): 162 s on 16 vCPUs (AMD EPYC).", "r²SCAN+rVV10 relaxation of a slab in our DFT code, 3 runs (40 to 96 atoms): 25 to 272 s each on 16 vCPUs (AMD EPYC).", "r²SCAN+rVV10 single point of a slab in our DFT code, 3 runs (40 to 96 atoms): 20 to 429 s each on 16 vCPUs (AMD EPYC, Intel Xeon)."]}